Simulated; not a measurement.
{"reaction": "ScCp2(NEt2) → ScCp2 + NEt2", "what": "Loss of NEt2 from bis(cyclopentadienyl)(diethylamido)scandium as a radical, in the gas", "ligands": {"Cp": "cyclopentadienyl", "NEt2": "diethylamido"}, "about": "Each species is calculated as one uncharged molecule in vacuum, in its lowest form found, whatever its form in a real solid, liquid or vapour. Molecules are chosen to fill series, and some have never been made.", "series": ["Loss of NEt2 from MCp2(NEt2) as a radical, in the gas", "Loss of X from ScCp2X as a radical, in the gas", "Loss of NEt2 from Sc(NEt2)Z2 as a radical, in the gas"], "method": {"program": "The DFT code, in Gaussian basis sets, with all electrons and scalar relativity (X2C).", "structures": "Shapes, conformers and spins were searched with the learned potential OrbMol-v2. The lowest few of each spin were then relaxed in PBE0-D3(BJ), which also gave the harmonic vibrations. That used x2c-TZVPPall on C and H, and the energies' basis on other atoms.", "energies": "Single points on those structures, each with a search for lower electronic states, in x2c-TZVPPall (quadruple zeta from K on) with added diffuse functions, and with no counterpoise correction. Open shells are unrestricted, and so is a singlet where that lowers it. Each species has the spin that is lowest in ωB97M-V, which is the main method. ωB97M(2) is a double hybrid. Its second-order term can fail badly for a partly filled d shell, above all in the first row.", "CCSD(T)": "On restricted Hartree–Fock orbitals, in x2c-TZVPPall, plus MP2's change on going to x2c-QZVPPall with added diffuse functions. Hf to Hg instead have cc-pwCVTZ-PP and cc-pwCVQZ-PP, with core potentials. The valence is correlated, with any shells just under it, and the rest is frozen. It isn't extrapolated to a complete basis.", "thermal_terms": "An ideal gas at 1 bar, of rigid rotors with PBE0-D3(BJ)'s unscaled harmonic vibrations. The entropy of modes under about 100 cm⁻¹ is damped by Grimme's formula. Only one conformer counts, so entropies and free energies of floppy molecules are rough. All the methods share these terms, and the spin–orbit shift.", "charges_and_bond_orders": "Intrinsic charges and spin populations come from the DFT code's own form of intrinsic atomic orbitals, and bond orders are Wiberg–Mayer indices in similar orbitals.", "spin_orbit_coupling": "Only degenerate radicals' first-order lowering is counted, from their PBE0 orbitals, or for a free atom from the DFT code's built-in PBE atom."}, "check_against_measurements": "This reaction counts as unchecked, as the check had too few cases like it. On 30 measured transition metals' bond enthalpies (nearly all to F, Cl or methyl, and none of them to Zr or Hf), ωB97M-V is off by a mean of 18 kJ/mol (4.8%), and passes the marks that were set beforehand.", "check_of_the_search": "Of 139 random reactions that were searched again, with 2.5 times the effort and other random starts, 0 of 263 species and 2 of 32 saddles came out over 4 kJ/mol lower. The largest fall in a barrier was 41 kJ/mol (13%). The reaction enthalpies moved by a mean of 0.1 kJ/mol (0.04%). That leaves out 1 whose repeat hadn't ended.", "doubts": ["Some of these results are doubtful; see the notes after them."], "products_less_reactants": {"enthalpy_at_298_K_kJ_per_mol": {"ωB97M-V": 303.0, "PBE0-D3(BJ)": 290.2, "r²SCAN-D4": 291.0, "ωB97M(2)": 325.8, "CCSD(T)": 332.7}, "agreement": "The 5 values agree on its sign. They span 42 kJ/mol, or 14% of ωB97M-V's.", "its_parts_kJ_per_mol": {"ωB97M-V electronic energy": 320.0, "spin–orbit shift": -0.6, "PBE0-D3(BJ) zero-point energy": -21.5, "heating to 298 K": 5.0}, "PBE0-D3(BJ)_entropy_at_298_K_J_per_mol_K": 226, "ωB97M-V_Gibbs_energy_at_1_bar_kJ_per_mol": {"298 K": 235, "500 K": 191, "700 K": 149}, "D3(BJ)_dispersion's_part_of_PBE0's_value_kJ_per_mol": 33.3}, "the_broken_bond_in_PBE0-D3(BJ)": {"ligand": "NEt2", "distances_Å": {"Sc–N": 2.048}, "bond_order": 0.91, "relaxed_force_constant_N_per_m": 218, "ligand's_intrinsic_charge_e": -0.39, "ligand's_Bader_charge_e": -0.63, "electronic_energy_to_part_the_unrelaxed_fragments_kJ_per_mol": 353, "their_relaxation_afterwards_kJ_per_mol": {"the rest": -28, "the ligand": -18}}, "ceilings_on_the_rate": {"method": "A rough ceiling, as no path was searched: the equilibrium constant, times the rate at which the two products would rejoin if every collision of hard spheres 5 Å across did so, and at most kT/h. A barrier to rejoining, a change of spin or the need to line up makes the real rate lower, perhaps by powers of ten. It's the forward rate alone, in the high-pressure limit, so a small molecule at a reactor's pressure can be far slower, and a surface far faster. The rates aren't checked against measurements, and an error of 10 kJ/mol changes one 8-fold at 300 °C. The methods share their entropies, whose error can be tenfold too, and isn't in the spread.", "200 °C": {"log10_of_the_rate_per_s": {"ωB97M-V": -12.0, "PBE0-D3(BJ)": -10.6, "r²SCAN-D4": -10.7, "ωB97M(2)": -14.6, "CCSD(T)": -15.3}, "spread_across_methods_in_powers_of_ten": 4.7, "in_ωB97M-V": {"set_by": "the products' parting", "ΔH_kJ_per_mol": 302, "log10_of_the_prefactor_of_exp(−ΔH/RT)_per_s": 21.3}}, "300 °C": {"log10_of_the_rate_per_s": {"ωB97M-V": -6.3, "PBE0-D3(BJ)": -5.2, "r²SCAN-D4": -5.2, "ωB97M(2)": -8.4, "CCSD(T)": -9.0}, "spread_across_methods_in_powers_of_ten": 3.9, "in_ωB97M-V": {"set_by": "the products' parting", "ΔH_kJ_per_mol": 301, "log10_of_the_prefactor_of_exp(−ΔH/RT)_per_s": 21.2}}, "400 °C": {"log10_of_the_rate_per_s": {"ωB97M-V": -2.3, "PBE0-D3(BJ)": -1.3, "r²SCAN-D4": -1.4, "ωB97M(2)": -4.1, "CCSD(T)": -4.6}, "spread_across_methods_in_powers_of_ten": 3.3, "in_ωB97M-V": {"set_by": "the products' parting", "ΔH_kJ_per_mol": 301, "log10_of_the_prefactor_of_exp(−ΔH/RT)_per_s": 21.0}}}, "species": [{"species": "ScCp2(NEt2)", "name": "bis(cyclopentadienyl)(diethylamido)scandium", "formula": "C14H20NSc", "spin": "singlet", "starts_relaxed": {"by the learned potential": 48, "by DFT, until clearly higher": 3}, "in_PBE0-D3(BJ)": {"bonds_to_the_centre": [{"ligand": "Cp", "count": 2, "binds": "by 5 of its 5 possible donor atoms", "distances_Å": {"Sc–C": [2.471, 2.475, 2.489, 2.494, 2.519]}, "sum_of_those_bonds'_orders": 0.99, "ligand's_intrinsic_charge_e": -0.45}, {"ligand": "NEt2", "count": 1, "distances_Å": {"Sc–N": 2.048}, "bond_order": 0.91, "relaxed_force_constant_N_per_m": 218, "ligand's_intrinsic_charge_e": -0.39}], "angles_degrees": {"Cp–Sc–Cp": [132], "Cp–Sc–N": [114]}, "centre's_charge_e": {"intrinsic": 1.29, "Bader": 1.85}, "dipole_moment_D": 0.51, "highest_filled_level_eV": -5.6, "orbital_gap_eV": 4.4, "zero_point_energy_kJ_per_mol": 809.0, "entropy_at_298_K_J_per_mol_K": 532, "strongest_harmonic_infrared_bands_[cm⁻¹,km/mol]": [[802, 313], [1039, 78], [2997, 92], [3109, 99], [3128, 101]], "atoms_Å": "Sc 0.000 0.000 0.000; C 1.908 -0.413 1.553; C 1.429 0.867 1.885; C 1.632 1.711 0.777; C 2.266 0.958 -0.235; C 2.437 -0.355 0.245; H 1.894 -1.282 2.195; H 0.977 1.151 2.821; H 1.367 2.757 0.718; H 2.555 1.327 -1.206; H 2.894 -1.175 -0.286; C -2.262 -0.976 0.176; C -2.438 0.361 -0.230; C -2.024 1.196 0.831; C -1.615 0.374 1.896; C -1.744 -0.967 1.489; H -2.476 -1.856 -0.410; H -2.822 0.695 -1.181; H -2.042 2.276 0.833; H -1.257 0.711 2.855; H -1.506 -1.837 2.084; C -1.265 0.434 -3.727; C -1.032 -0.792 -2.854; N 0.096 -0.638 -1.944; C 1.304 -1.018 -2.665; C 1.578 -2.515 -2.618; H -2.085 0.271 -4.431; H -0.372 0.685 -4.304; H -1.509 1.301 -3.108; H -1.947 -1.007 -2.305; H -0.876 -1.663 -3.507; H 1.231 -0.706 -3.716; H 2.172 -0.492 -2.270; H 0.733 -3.085 -3.012; H 1.741 -2.841 -1.588; H 2.462 -2.775 -3.207"}}, {"species": "ScCp2", "name": "bis(cyclopentadienyl)scandium", "formula": "C10H10Sc", "spin": "doublet", "⟨S²⟩_in_ωB97M-V": 0.751, "starts_relaxed": {"by the learned potential": 32, "by DFT, until clearly higher": 2}, "in_PBE0-D3(BJ)": {"bonds_to_the_centre": [{"ligand": "Cp", "count": 2, "binds": "by 5 of its 5 possible donor atoms", "distances_Å": {"Sc–C": [2.399, 2.401, 2.453, 2.457, 2.49]}, "sum_of_those_bonds'_orders": 1.05, "ligand's_intrinsic_charge_e": -0.58}], "angles_degrees": {"Cp–Sc–Cp": [179]}, "centre's_charge_e": {"intrinsic": 1.16, "Bader": 1.52}, "centre's_intrinsic_spin_population": 0.86, "dipole_moment_D": 0.36, "highest_filled_level_eV": -3.63, "orbital_gap_eV": 2.68, "zero_point_energy_kJ_per_mol": 435.0, "entropy_at_298_K_J_per_mol_K": 422, "strongest_harmonic_infrared_bands_[cm⁻¹,km/mol]": [[394, 21], [748, 80], [790, 176], [1004, 65], [1029, 53]], "atoms_Å": "Sc 0.000 0.000 0.000; C -1.691 0.811 1.496; C -2.271 -0.244 0.739; C -1.635 -1.451 1.122; C -0.672 -1.145 2.106; C -0.701 0.245 2.338; H -1.988 1.849 1.474; H -3.087 -0.151 0.038; H -1.858 -2.436 0.740; H -0.018 -1.855 2.593; H -0.088 0.781 3.047; C 0.988 1.532 -1.558; C 2.082 0.999 -0.831; C 2.183 -0.373 -1.136; C 1.160 -0.701 -2.049; C 0.415 0.475 -2.316; H 0.682 2.568 -1.576; H 2.735 1.550 -0.170; H 2.915 -1.058 -0.733; H 0.986 -1.676 -2.480; H -0.405 0.562 -3.012"}}, {"species": "NEt2", "name": "diethylaminyl radical", "formula": "C4H10N", "smiles": "CC[N]CC", "spin": "doublet", "⟨S²⟩_in_ωB97M-V": 0.754}], "notes_on_the_results": {"doubts": ["ωB97M-V's reaction energy is 30 kJ/mol below CCSD(T)'s 350 (both electronic), so the main value is unsure."]}, "run_times": ["search over shapes, conformers and spins, with the learned potential OrbMol-v2, 3 runs (15 to 36 atoms): 29 to 360 s each on 4 vCPUs (AMD EPYC).", "PBE0-D3(BJ) relaxations and vibrations, in the DFT code (36 atoms): 642 s on 16 vCPUs (AMD EPYC).", "single points in four functionals, with PBE0's charges and bond orders, in the DFT code (36 atoms): 359 s on 16 vCPUs (AMD EPYC).", "PBE0-D3(BJ) relaxations and vibrations, in the DFT code (21 atoms): 555 s on 8 vCPUs (AMD EPYC).", "single points in four functionals, with PBE0's charges and bond orders, in the DFT code (21 atoms): 391 s on 8 vCPUs (AMD EPYC).", "PBE0-D3(BJ) relaxations and vibrations, in the DFT code (15 atoms): 48 s on 4 vCPUs (AMD EPYC).", "single points in four functionals, with PBE0's charges and bond orders, in the DFT code (15 atoms): 64 s on 4 vCPUs (AMD EPYC).", "CCSD(T) in a triple-zeta basis, and MP2 in a quadruple-zeta one, in the DFT code, 2 runs (21 to 36 atoms): 94 to 139 s each on one H200.", "CCSD(T) in a triple-zeta basis, and MP2 in a quadruple-zeta one, in the DFT code (15 atoms): 129 s on 16 vCPUs (AMD EPYC).", "PBE0-D3(BJ) single points of the two unrelaxed fragments, in the DFT code (21 atoms): 21 s on 16 vCPUs (AMD EPYC)."]}